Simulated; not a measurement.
{"formula": "NbON", "space_group": "P2_1/c", "property": "point defect", "of": {"defect": "interstitial Nb"}, "method": {"name": "HSE06 supercell at one k-point, with the atoms held where r²SCAN left them after a search in PBEsol, and corrected for its size", "program": "VASP 6.6.1, with our DFT code for the band gap and the permittivities, and pydefect 0.10.1 for the correction", "known_error": "This sort of defect wasn't checked systematically, but donors' levels deeper than 0.1 eV were 0.3 eV from measured ones on average, and anion vacancies' 0.5 eV."}, "notes": ["Charges from +5 to +1 were calculated, in a supercell of 96 atoms whose images lie 10.4 Å apart. There, at one mean-value k-point, away from Γ, VASP relaxed twelve defect structures with PBEsol, and then, with r²SCAN, the best at each charge that the defect held. A relaxation stops, often at its first step in the second functional, once it is predicted to gain under 4 meV more in the first or 8 meV in the second, and that gain is counted. One that runs out of steps may have up to 50 meV left. The size correction (after Kumagai and Oba) uses a static permittivity of 22 to 40 by axis.", "VASP then ran HSE06 on five of the defect's structures and on the perfect cell, with the atoms held. Those are the states that were stable in r²SCAN or might become so, with any other spin that lay lowest in PBEsol but that neither of the two could hold, and the hybrid hasn't tested any other charge. The valence-band top is the perfect cell's highest level, moved by r²SCAN's step from its k-point to the true top, and the gap of 2.8 eV is HSE06's by our DFT code.", "Each charge's spin was chosen at a k-point that splits degenerate levels, and in PBEsol unless another came close there, so a higher one may be the true one. Only its likeliest places were calculated, so a lower one may have been missed. Only the nearest neighbours are listed, so longer bonds may be left out.", "The remaining notes are on the crystal's structure and ground state.", "The gap in r²SCAN is typically 20 to 30% too narrow, by our tests."], "caution": "Some of these results are doubtful; see the notes after them.", "structure": {"cell": {"a": 4.982, "b": 5.04, "c": 5.197, "beta": 99.72}, "sites": [["Nb", "4e", 0.2074, 0.0483, 0.2804], ["O", "4e", 0.4394, 0.1782, 0.6503], ["N", "4e", 0.0547, 0.7451, 0.5253]], "relaxed_in": "r²SCAN", "starting_structure": "a measured one from the Crystallography Open Database"}, "values": {"host_band_gap_eV": 2.76, "stable_charges": [5, 4, 3, 2, 1, 0], "further_charges_may_be_stable": true, "transition_levels": [{"charges": "+5/+4", "above_valence_band_eV": 1.02, "below_conduction_band_eV": 1.74}, {"charges": "+4/+3", "above_valence_band_eV": 1.24, "below_conduction_band_eV": 1.52}, {"charges": "+3/+2", "above_valence_band_eV": 1.85, "below_conduction_band_eV": 0.91}, {"charges": "+2/+1", "above_valence_band_eV": 1.89, "below_conduction_band_eV": 0.87}, {"charges": "+1/0", "above_valence_band_eV": null, "below_conduction_band_eV": null}]}, "ground_state": {"method": "r²SCAN", "program": "our DFT code", "energy_above_hull_meV_per_atom": 0, "magnetic_order": "none"}, "notes_on_the_results": {"notes": ["As the Fermi level rises through the gap, the defect's charge goes from +5 to +4, then +3, then +2, then +1, then 0. (+5/+4) lies 1.02 eV above the valence-band top and 1.74 eV below the conduction-band bottom. (+4/+3) lies 1.24 eV above the valence-band top and 1.52 eV below the conduction-band bottom. (+3/+2) lies 1.85 eV above the valence-band top and 0.91 eV below the conduction-band bottom. (+2/+1) lies 1.89 eV above the valence-band top and 0.87 eV below the conduction-band bottom. (+1/0) isn't settled: at a charge of 0, its electron might trap itself in so polar a crystal, and no distortion that would trap it was calculated. It isn't known whether the defect can turn negative.", "Counting from the valence-band top, the study from r²SCAN's energies, in the same gap, has (+5/+4) at 1.09 eV; (+4/+3) at 1.30 eV; (+3/+2) at 1.85 eV; (+2/+1) at 1.89 eV; (+1/0) not settled.", "At a charge of +3, it has 4 O at 2.01 to 2.11 Å and 3 N at 2.02 to 2.43 Å. At a charge of +2, with one unpaired electron and 57% of the atoms' spin on two Nb, it has 3 N at 2.05 to 2.36 Å, 4 O at 2.06 to 2.16 Å and 1 Nb at 2.49 Å. At a charge of +4, with one unpaired electron and 71% of the atoms' spin on two Nb, it has 4 O at 1.98 to 2.08 Å and 3 N at 2.00 to 2.45 Å. At a charge of +1, it has 3 N at 2.05 to 2.31 Å, 4 O at 2.07 to 2.22 Å and 1 Nb at 2.50 Å. At a charge of +5, it has 4 O at 1.95 to 2.04 Å and 1 N at 1.96 Å.", "Where Nb has a partly filled d or f shell, its levels are less sure, since its structures and spins come from semilocal functionals, and a hybrid too can misplace such a shell. At a charge of +5 the correction for the cell's size is 2.1 eV. It takes the charge as a point, and hasn't been tested here at so high a charge, so what rests on that state is less sure than usual.", "The charges +4 and +2 are stable by 0.11 eV at most, which is within this method's error, so they may not all be stable. In such a compound of Nb, HSE06's gap may be too wide as well as too narrow, and the levels' depths err with it."]}, "run_times": {"this_property": ["Our DFT code, r²SCAN single point (12 atoms, 80 k-points): 10 s on 4 vCPUs (Intel Xeon Platinum 8488C).", "Our DFT code, HSE06 single point with band energies (12 atoms, 80 k-points, bands at 5 k-points): 65 s on 16 vCPUs (AMD EPYC).", "Our DFT code, r²SCAN single point with band energies (12 atoms, 160 k-points, bands at 4 k-points): 11 s on 4 vCPUs (AMD EPYC).", "Our DFT code, r²SCAN DFPT Γ-point phonons, permittivity and Born charges with their ground state (12 atoms, 120 k-points, further k-points of its own for the field's response): 26 s on 16 vCPUs (AMD EPYC).", "pydefect, finite-size charge corrections, 22 runs: 2 to 3 s each on 4 vCPUs, summing to 53 s.", "Its runs, timed or not, include those on the perfect crystal, and the semilocal search for the defect's structures."]}}